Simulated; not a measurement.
{"formula": "TiRu3O8", "space_group": "Immm", "property": "dilute substitutional solute", "of": {"solute": "Al"}, "method": {"name": "r²SCAN supercell, relaxed in a fixed cell and corrected for its strain", "program": "dft", "known_error": "In pure non-magnetic metals, plain r²SCAN missed 22 measured heats of solution by 0.13 eV on average and up to 0.5, 32 changes of volume by 0.6 Å³ and up to 3.8, with transition metals' the worst, and 18 bindings with a vacancy by 0.07 eV and up to 0.2, and all three heats at saturation were 0.3 to 0.7 eV too high; no compound was checked; no magnet was checked in this functional."}, "notes": ["One atom of Al took the place of one of Ti or Ru or O in an antiferromagnetic supercell of 96 atoms that repeats every 11.0 Å, and the atoms were relaxed in the fixed cell. Each of six unlike sites was calculated.", "No site between the atoms was calculated. Each relaxation kept its starting symmetry, so a lower form with less would have been missed. Zero-point motion and the entropy of vibrations are left out.", "An element's sites are numbered in the order in which the structure lists them.", "The remaining notes are on the crystal's structure and ground state.", "Without a U, r²SCAN can turn an insulating oxide or halide with moments into a metal.", "r²SCAN can give a metal moments that are too large, or that the real one lacks, and can choose the wrong order."], "caution": "The crystal's structure or ground state is in some doubt; see the notes after the results.", "structure": {"cell": {"a": 5.901, "b": 6.562, "c": 6.548}, "sites": [["Ti", "2a", 0, 0, 0], ["Ru", "2b", 0, 0.5, 0.5], ["Ru", "4f", 0.2579, 0.5, 0], ["O", "4g", 0, 0.3082, 0], ["O", "4h", 0, 0.2101, 0.5], ["O", "8m", 0.2402, 0, 0.2002]], "relaxed_in": "r²SCAN", "starting_structure": "an ordered model of a disordered alloy, made by putting other elements into a structure from the Materials Project or the Crystallography Open Database and relaxing it with the learned potential PET-OMat"}, "values": {"replaces": "Ti", "heat_of_solution_from_its_element_eV": -6.45, "chemical_potential_of_the_replaced_atom_for_that_heat_from_its_element_eV": -7.78, "heat_of_solution_at_saturation_eV": 0.17, "change_of_volume_Å3_per_solute_atom": -3.8}, "ground_state": {"method": "r²SCAN", "program": "dft", "energy_above_hull_meV_per_atom": 43, "magnetic_order": "antiferromagnetic", "kind_of_order_is_decided_in_this_method": false}, "notes_on_the_results": {"notes": ["Its heat of solution on Ti is −6.45 eV, counted from fcc Al (space group Fm-3m), so dissolving it gives off heat. That is for the growth of the host that favours the solute most, with a chemical potential, counted from the element at 0 K, of −7.78 eV for Ti, in equilibrium with O₂ gas at 1000 K and 1 bar and solid RuO₂ from the Materials Project. It would be −6.36 eV on Ru2, −6.20 eV on Ru1, 1.09 eV on O3, 2.24 eV on O1 and 3.41 eV on O2, in the growth that favours each. So those differences aren't site preferences. In a growth in which the host is poorest in Ti, the Al prefers the site of Ti to that of Ru2 by 0.09 eV. In a growth in which the host is poorest in Ru, the Al prefers the site of Ti to that of Ru2 by 0.09 eV. In a growth in which the host is poorest in O, the Al prefers the site of Ti to that of Ru2 by 0.09 eV. At saturation the heat on Ti is 0.17 eV, with chemical potentials, counted from the elements at 0 K, of −6.62 eV for Al and −7.78 eV for Ti, in equilibrium with O₂ gas at 1000 K and 1 bar, solid RuO₂ from the Materials Project and solid Al₂O₃ from the Materials Project. The higher that is, the less dissolves. The host lies 43 meV per atom above its competing phases, which set the chemical potentials. Its own atoms' are on average that much higher, and one element's may be several times that, which would shift the heats.", "Relaxing moves the nearest atoms: 6 O by 0.04 Å inwards on average. By the cell's stress and the host's bulk modulus, each atom of Al would shrink the crystal by 3.8 Å³, or 36% of a mean atom's volume. The Al itself has next to no moment. The cell has a net moment of 0.38 μB.", "With the Al on O2, a check fails. It changes the moments of atoms over 5.1 Å away by up to 0.3 μB, so the supercell has left the crystal's magnetic state. That bears on no value, but does on any figure above for that site or pair.", "The remaining notes are on the crystal's structure and ground state.", "The magnetic order is undecided, since the lowest states are too close to rank with confidence.", "The ground state leaves out spin–orbit coupling, which is strong on Ru, and can change or remove the moments, and with them the order and any gap."]}, "run_times": {"this_property": ["Choice of a supercell: 2 s on 16 vCPUs (AMD EPYC).", "r²SCAN single point, 5 runs (spin-polarised): from 30 s (24 atoms, 768 k-points) to 5.8 min (96 atoms, 192 k-points) on 16 vCPUs (AMD EPYC), summing to 12 min.", "r²SCAN single point, 5 runs (96 atoms, 192 k-points, spin-polarised): 5.9 to 9.9 min each on 32 vCPUs (AMD EPYC), summing to 38 min.", "r²SCAN relaxation in a fixed cell, 12 runs (96 atoms, 16 k-points, spin-polarised): from 77 s (5 steps) to 7.0 min (19 steps) on 16 vCPUs (AMD EPYC), summing to 34 min.", "Together these used 32 vCPU-hours.", "Its runs, timed or not, include those on the perfect crystal, but not any shared ones behind its elements' energies and its competing phases."]}}